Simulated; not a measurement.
{"formula": "La2Zn3Ga", "space_group": "Fmmm", "property": "Bader charges", "method": {"name": "r²SCAN, with Bader's analysis of the density", "program": "our DFT code", "known_error": "In our tests on over 100 crystals, our DFT code's and VASP's mean charges of an element differed by 0.01 e in the median, and by about 0.3 e at most, in perchlorates, where our DFT code's match a calculation with all the electrons."}, "notes": ["Sites are numbered by element in the order of the structure's list, and are given only where an element's atoms differ by 0.05 e or more.", "A Bader charge is not an oxidation state: in a salt it's usually smaller, and in an alloy it also counts how the atoms share the space.", "Our own script averages the atoms' charges, and gives any maximum of the density on a bond between two like atoms of a non-metal or metalloid to those atoms.", "Electrons between the atoms, as in an electride, count as an atom's unless the density has a maximum there."], "values": {"mean_charges_e": {"La": 1.42, "Zn": -0.62, "Ga": -0.98}, "charges_of_unlike_sites_e": {"Zn1": -0.58, "Zn2": -0.64}, "mean_basin_volumes_Å3": {"La": 23.9, "Zn": 22.0, "Ga": 25.7}}, "structure": {"cell": {"a": 7.874, "b": 9.067, "c": 15.649}, "sites": [["La", "8f", 0.25, 0.25, 0.25], ["La", "8g", 0.2372, 0, 0], ["Zn", "8i", 0, 0, 0.1682], ["Zn", "16m", 0, 0.245, 0.4171], ["Ga", "8i", 0, 0, 0.3357]], "relaxed_in": "r²SCAN", "starting_structure": "a calculated one from the Alexandria database"}, "ground_state": {"method": "r²SCAN", "program": "our DFT code", "energy_above_hull_meV_per_atom": 26, "magnetic_order": "none"}, "run_times": {"this_property": ["Our DFT code, r²SCAN single point with Bader charges (12 atoms, 400 k-points): 22 s on 16 vCPUs (AMD EPYC)."]}}